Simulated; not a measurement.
{"formula": "Mn2Cl3F", "space_group": "C2/m", "property": "one free layer's structure and bands, and the energy to peel it off the crystal", "method": {"name": "r²SCAN+U+rVV10 (U = 1.7 eV on Mn), with HSE06 for the gap that is marked so", "program": "dft", "known_error": "Layers with moments or a Hubbard U are all but untested against measurement, and in our tests of r²SCAN+rVV10 on others its exfoliation energies lay within the wide scatter of measurements for three crystals and 35% under the one measurement for a fourth, the gaps of 11 monolayers were on average a fifth narrower than tunnelling spectra give on a substrate (which itself narrows them), and the ionisation energies of three dichalcogenides were within 0.15 eV of the usual values on a substrate, so that with the narrow gaps their affinities came out 0.4 to 0.6 eV too large, while wide-gap BN's ionisation energy was 1.5 eV too small. Those tests were all without HSE06."}, "notes": ["X lies along the layer's a, and Y along its b.", "The layer's gap and levels depend on the Hubbard U, and on the program: in our tests on three such layers, two programs' gaps differed by 0.03 to 0.5 eV.", "The layer's values leave out spin–orbit coupling.", "The free layer keeps the order of spins that it has within the crystal, and no other was tried.", "The shortest contact between the crystal's layers is Cl–Cl.", "The layer was relaxed with about 14 Å of vacuum between its images, keeping its symmetry, and wasn't tested for distortions or unstable vibrations. Its cell is converged to about 0.3% by its stress, with any steps made between relaxations in fixed cells.", "The space group and the ground state are the bulk crystal's, as are the sizes of the errors in the later notes, though their warnings about the method hold for the layer too.", "The remaining notes are on the crystal's structure and ground state.", "In our tests on five chlorides and bromides, the gap in r²SCAN with a U was up to 1.5 eV too narrow. We have tested no fluoride, whose gap may be several eV too narrow.", "r²SCAN+U+rVV10 can choose the wrong magnetic order, or give one to a crystal that really has none."], "caution": "Some of these results are doubtful; see the notes after them.", "values": {"exfoliation_energy_meV_per_Å2": 8.8, "exfoliation_energy_meV_per_atom": 32, "exfoliation_energy_from_a_better_stacking_meV_per_Å2": 10.4, "layer_band_gap_eV": 4.17, "layer_gap_is_direct": null, "layer_least_direct_gap_eV": 4.17, "layer_least_direct_gap_at": "Y", "layer_band_gap_hse06_eV": 4.98, "layer_ionisation_energy_eV": 7.28, "layer_electron_affinity_eV": 3.1, "layer_magnetic_order": "antiferromagnetic", "layer_thickness_between_outermost_nuclei_Å": 3.76, "layer_strain_when_freed_percent": {"least": -0.6, "greatest": 0.0}, "layer_spacing_in_the_crystal_Å": 6.24, "shortest_contact_between_layers_Å": 3.51}, "structure": {"free_layer": {"layer_group_in_its_standard_setting": "p2_1/m11", "cell": {"a": 3.596, "b": 11.941, "gamma": 90.0}, "columns": ["element", "x", "y", "height_Å", "moment_within_its_sphere_μB"], "atoms": [["Mn", 0.75, 0.1251, -0.36, -4.26], ["Mn", 0.25, 0.3723, -0.358, -4.19], ["Mn", 0.75, 0.6277, 0.358, 4.19], ["Mn", 0.25, 0.8749, 0.36, 4.26], ["Cl", 0.75, 0.2965, -1.88, -0.08], ["Cl", 0.25, 0.0099, -1.556, -0.02], ["Cl", 0.25, 0.5694, -1.29, 0.03], ["Cl", 0.75, 0.4306, 1.29, -0.03], ["Cl", 0.75, 0.9901, 1.556, 0.02], ["Cl", 0.25, 0.7035, 1.88, 0.08], ["F", 0.75, 0.7943, -0.366, 0.08], ["F", 0.25, 0.2057, 0.366, -0.08]], "relaxed_in": "r²SCAN+U+rVV10 (U = 1.7 eV on Mn)"}, "bulk_crystal": {"cell": {"a": 15.859, "b": 3.598, "c": 12.019, "beta": 128.15}, "sites": [["Mn", "4i", 0.2259, 0, 0.1062], ["Mn", "4i", 0.2706, 0, 0.6448], ["Cl", "4i", 0.1079, 0, 0.1815], ["Cl", "4i", 0.3578, 0, 0.5233], ["Cl", "4i", 0.3734, 0, 0.087], ["F", "4i", 0.214, 0, 0.7651]], "relaxed_in": "r²SCAN+U+rVV10 (U = 1.7 eV on Mn)", "starting_structure": "a calculated one from the Alexandria database"}}, "ground_state": {"method": "r²SCAN+U+rVV10", "program": "dft", "energy_above_hull_meV_per_atom": 40, "magnetic_order": "antiferromagnetic"}, "notes_on_the_results": {"notes": ["By an estimate from runs of rigid layers, the crystal would gain 1.6 meV/Å² by sliding its layers to another stacking.", "The layer's gap comes out indirect, with its valence top at Y and its conduction bottom at Γ, but by under 0.1 eV, too little for the method to settle.", "In HSE06, by the DFT code, at the same positions and without spin–orbit coupling, the layer's gap is 4.98 eV. The crystal's gap in HSE06 is 4.94 eV."]}, "run_times": {"this_property": ["r²SCAN+U+rVV10 single point, 10 runs (12 atoms, 70 k-points, spin-polarised): 13 to 36 s each on 16 vCPUs (Intel Xeon), summing to 3.3 min.", "r²SCAN+U+rVV10 single point, 2 runs (12 atoms, 14 k-points, spin-polarised, cell with vacuum): 43 to 58 s each on 4 vCPUs (Intel Xeon).", "r²SCAN+U+rVV10 relaxation in a fixed cell, 4 runs (12 atoms, 14 k-points, spin-polarised, cell with vacuum): from 21 s (4 steps) to 27 s (5 steps) on 16 vCPUs (Intel Xeon), summing to 93 s.", "r²SCAN+U+rVV10 single point with band energies, 2 runs (12 atoms, 14 k-points, spin-polarised, cell with vacuum): 36 s (bands at 33 k-points) and 57 s (bands at 37 k-points) on 16 vCPUs (Intel Xeon).", "HSE06 single point with band energies (12 atoms, 10 k-points, bands at 3 k-points, spin-polarised, cell with vacuum): 71 s on 32 vCPUs (Intel Xeon).", "HSE06 single point with band energies (12 atoms, 24 k-points, bands at 2 k-points, spin-polarised): 21 s on 16 vCPUs (AMD EPYC).", "Together these used 2.6 vCPU-hours."]}}